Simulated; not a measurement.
{"formula": "Ba7PdBi2O2", "space_group": "I4/mmm", "property": "Bader charges", "method": {"name": "r²SCAN+rVV10, with Bader's analysis of the density", "program": "our DFT code", "known_error": "In our tests on over 100 crystals, our DFT code's and VASP's mean charges of an element differed by 0.01 e in the median, and by about 0.3 e at most, in perchlorates, where our DFT code's match a calculation with all the electrons."}, "notes": ["Sites are numbered by element in the order of the structure's list, and are given only where an element's atoms differ by 0.05 e or more.", "A Bader charge is not an oxidation state: in a salt it's usually smaller, and in an alloy it also counts how the atoms share the space.", "Our own script averages the atoms' charges, and gives any maximum of the density on a bond between two like atoms of a non-metal or metalloid to those atoms.", "Electrons between the atoms, as in an electride, count as an atom's unless the density has a maximum there.", "The values leave out spin–orbit coupling."], "caution": "The crystal's structure or ground state is in some doubt; see the notes after the results.", "values": {"mean_charges_e": {"Ba": 1.23, "Pd": -1.92, "Bi": -1.85, "O": -1.48}, "charges_of_unlike_sites_e": {"Ba1": 1.09, "Ba2": 1.32, "Ba3": 1.22}, "mean_basin_volumes_Å3": {"Ba": 29.4, "Pd": 47.0, "Bi": 60.9, "O": 16.1}}, "structure": {"cell": {"a": 5.311, "c": 28.861}, "sites": [["Ba", "2a", 0, 0, 0], ["Ba", "4e", 0, 0, 0.1981], ["Ba", "8g", 0, 0.5, 0.0912], ["Pd", "2b", 0, 0, 0.5], ["Bi", "4e", 0, 0, 0.3218], ["O", "4e", 0, 0, 0.0944]], "relaxed_in": "r²SCAN+rVV10", "starting_structure": "a calculated one from the Alexandria database"}, "ground_state": {"method": "r²SCAN+rVV10", "program": "our DFT code", "energy_above_hull_meV_per_atom": 77, "magnetic_order": "ferromagnetic", "kind_of_order_is_decided_in_this_method": false}, "notes_on_the_results": {"notes": ["The remaining notes are on the crystal's structure and ground state.", "The magnetic order is undecided, since no order with opposed spins was tried. DFT often gives a metal weak moments that the real one lacks, so this one's may not be real."]}, "run_times": {"this_property": ["Our DFT code, r²SCAN+rVV10 single point with Bader charges (12 atoms, 256 k-points, spin-polarised): 48 s on 16 vCPUs (AMD EPYC)."]}}